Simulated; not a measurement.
{"formula": "YbIrSi", "space_group": "Pnma", "property": "plasma frequency and Fermi velocity", "method": {"name": "r²SCAN", "program": "The DFT code and BoltzTraP2 26.3.1", "known_error": "In our tests on 28 metals, its plasma frequencies missed the measured ones by 13% in the median and were mostly too high, most of all in the magnets Fe and FeSn, at 1.7 and 2.6 times the measured."}, "notes": ["BoltzTraP2 interpolated the bands from 144 irreducible k-points. The sums over the Fermi surface are at 300 K, without spin–orbit coupling. The plasma frequency is Drude's, unscreened. All electrons are taken to have one mean free path λ, which isn't calculated. Correlations that make electrons heavier are left out.", "These are the figures of the magnetic order that is given, and can change much with that order.", "The remaining notes are on the crystal's structure and ground state.", "r²SCAN binds trivalent Yb too weakly, by about 0.6 eV for each Yb atom beyond its usual error, and divalent YbCl₂ by 0.4, in our tests against measurement. It also puts Yb's filled 4f levels too high, which narrows the gap of a compound of divalent Yb or closes it."], "caution": "The crystal's structure or ground state is in some doubt; see the notes after the results.", "values": {"plasma_frequency_eV": 1.29, "rms_fermi_velocity_1e5_m_per_s": 0.75, "resistivity_times_mean_free_path_1e-16_ohm_m2": 29.6, "lowest_plasma_frequency_eV": 1.01, "highest_plasma_frequency_eV": 1.68, "resistivity_times_mean_free_path_along_best_axis_1e-16_ohm_m2": 19.9, "resistivity_times_mean_free_path_along_worst_axis_1e-16_ohm_m2": 40.6}, "structure": {"cell": {"a": 6.93, "b": 4.216, "c": 7.165}, "sites": [["Yb", "4c", 0.0009, 0.25, 0.1798], ["Ir", "4c", 0.1539, 0.25, 0.5674], ["Si", "4c", 0.3036, 0.25, 0.888]], "relaxed_in": "r²SCAN", "starting_structure": "a measured one from the Crystallography Open Database"}, "ground_state": {"method": "r²SCAN", "program": "dft", "energy_above_hull_meV_per_atom": 0, "magnetic_order": "antiferromagnetic", "kind_of_order_is_decided_in_this_method": false}, "notes_on_the_results": {"notes": ["The plasma frequency is 1.68 eV along b, 1.06 along a and 1.01 along c, with a root mean square of 1.29. On their own k-mesh, these sums have 1.95 states per eV and atom at the Fermi level.", "The resistivity times λ is 19.9 × 10⁻¹⁶ Ω m² along b, 37.8 along a and 40.6 along c, with a harmonic mean of 29.6.", "The remaining notes are on the crystal's structure and ground state.", "The magnetic order is undecided, since the lowest states are too close to rank with confidence. DFT often gives a metal weak moments that the real one lacks, so this one's may not be real.", "Spin–orbit coupling takes the ground state's density of states at the Fermi level from 1.54 to 2.13 per eV per atom. So large a change may come from a sharp peak, and is then unreliable.", "Spin–orbit coupling takes the ground state's largest spin moment from 0.38 to 0.26 μB."]}, "run_times": {"this_property": ["r²SCAN single point with band energies, 4 runs (24 atoms, 216 k-points, spin-polarised): from 4.8 min (bands at 63 k-points) to 7.1 min (bands at 144 k-points) on 16 vCPUs (AMD EPYC), summing to 23 min.", "BoltzTraP2, band interpolation and Boltzmann transport, 2 runs (24 atoms): 7 s (42 bands, 63 irreducible k-points) and 7 s (44 bands, 144 irreducible k-points) on 4 vCPUs (AMD EPYC).", "Together these used 6.3 vCPU-hours."]}}